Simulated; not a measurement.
{"formula": "InICl2", "space_group": "C2/m", "property": "effective masses", "method": {"name": "r²SCAN+rVV10 without spin–orbit coupling or phonons, as the bare bands' conductivity masses, averaged over each edge's carriers at 300 K", "program": "The DFT code and BoltzTraP2 26.3.1", "known_error": "In our tests against HSE06 with spin–orbit coupling, r²SCAN's mean masses were 8% off for the electrons of 12 semiconductors and 13% off for the holes of nine, which were mostly too light."}, "notes": ["The layers lie in the ab plane.", "A carrier's mass is the harmonic mean over directions.", "The distance to the next band is the least at one k-point, among the states within 0.1 eV of the edge.", "Spin–orbit coupling on its heavy atoms can change the masses markedly.", "Coordinates of k are in the reciprocal axes of the conventional cell.", "The remaining notes are on the crystal's structure and ground state.", "The gap of a halide in r²SCAN+rVV10 is typically 25 to 35% too narrow, by our tests.", "With spin–orbit coupling a gap in r²SCAN+rVV10 is usually too narrow, so it needn't be nearer the real one than the gap without."], "values": {"electron_mass_mₑ": 1.1, "electron_masses_by_direction_mₑ": {"along [101]": 0.8, "along [10−1]": 1.1, "along b": 2.1}, "electron_mass_within_layers_mₑ": 1.3, "electron_density_of_states_mass_mₑ": 1.9, "effective_density_of_conduction_states_at_300_K_per_cm3": 6.4e+19, "conduction_bottom_at": "near k = (0.56, 0, −0.4)", "distance_to_the_next_conduction_band_eV": 0.26, "hole_mass_mₑ": 1.9, "hole_masses_by_direction_mₑ": {"at 4° from [101]": 0.84, "along b": 3.9, "at 4° from [10−1]": 8.6}, "hole_mass_within_layers_mₑ": 2.3, "hole_density_of_states_mass_mₑ": 3.2, "effective_density_of_valence_states_at_300_K_per_cm3": 1.5e+20, "valence_top_at": "zone-boundary point k = (0, 1, 0)", "distance_to_the_next_valence_band_eV": 0.03}, "structure": {"cell": {"a": 6.423, "b": 12.177, "c": 6.425, "beta": 101.76}, "sites": [["In", "4g", 0, 0.1666, 0], ["I", "4i", 0.2229, 0, 0.2738], ["Cl", "8j", 0.2199, 0.3148, 0.2285]], "relaxed_in": "r²SCAN+rVV10", "starting_structure": "a calculated one from the Open Quantum Materials Database"}, "ground_state": {"method": "r²SCAN+rVV10", "program": "dft", "energy_above_hull_meV_per_atom": 2, "magnetic_order": "none"}, "run_times": {"this_property": ["r²SCAN+rVV10 single point with band energies, 3 runs (8 atoms, 36 k-points): from 7 s (bands at 1 k-point) to 18 s (bands at 64 k-points) on 4 vCPUs (Intel Xeon), summing to 36 s.", "r²SCAN+rVV10 single point with band energies, 4 runs (8 atoms, 36 k-points): from 11 s to 17 s (both of those: bands at 320 k-points) on 16 vCPUs (Intel Xeon), summing to 54 s.", "BoltzTraP2, band interpolation and Boltzmann transport (8 atoms, 5 bands, 615 irreducible k-points): 24 s on 4 vCPUs (AMD EPYC).", "Together these used 18 vCPU-minutes."]}}